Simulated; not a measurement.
{"material": "amorphous SiO₂/largely crystalline HfO₂ with an oxide layer of 75% Ra and 25% Ta", "family": "dipole layers between amorphous silica and largely crystalline hafnia", "design": {"dopant": "Ra", "codopant": "Ta", "share": 25}, "added_cations_1e14_per_cm2": {"Ra": 5.44, "Ta": 1.81}, "method": "Learned potentials made this structure. NEP89 quenched the two films, and PET-MAD relaxed them, and then, with every mass set to 25 u, melted the middle of the stack at 5000 K, held it at 3200 K for 4.5 ps, cooled it to 1400 K in 9 ps and then to 100 K, and relaxed it. r²SCAN at 500 eV (PAW, Γ point, dipole correction) then relaxed it for up to 12 steps, towards 0.12 eV/Å. Atoms tagged 0 stayed where the potentials put them, and those tagged 2 moved as one body. The undoped stacks' and crystalline oxides' values were calculated beforehand in the DFT code, with the same PAW files. A threshold shift is the vacuum step of a blank, which is the same stack with a layer of HfO₂, less this stack's.", "check_against_measurements": "This method missed its check: for six elements, differences between mean shifts were 0.32 V off, where 0.25 was allowed and predicting no change gives 0.44. That supports a large change's direction, and not its size. The other quantities are unchecked. No measured shift was compared for Ra.", "limits": "There is no silicon channel, gate metal or fixed charge, and the layer was put at the interface by hand. The potentials have no explicit long-range electrostatics. PET-MAD's energies favour large dipoles more than r²SCAN's do, so it probably exaggerates differences between layers. The slab's free faces can set its gap. The melt's height is fixed by an assumed volume for each oxide, which the added thickness mostly repeats.", "note": "This is one small glass. Its step scatters from glass to glass by 0.6 to 1.2 V, depending on the layer, so only the mean of many is a prediction. A state's shares are as the DFT code divides it among the atoms, and another division would give other shares.", "zero_of_the_shifts": "The blank only adds HfO₂ to HfO₂, which should shift nothing, yet its vacuum step lies 0.26 ± 0.05 V from that of the stack with no layer, for an unknown cause. So the zero of these shifts is unsure by about that much, and those from the blank were mostly more negative than the measured ones.", "threshold_shift_of_all_cells_V": {"mean": -0.951, "standard_error": 0.089, "cells": 128, "mean_from_the_stack_with_no_layer": -0.686}, "r2SCAN": {"vacuum_step_hafnia_less_silica_eV": 0.102, "slab_gap_eV": 3.139, "highest_filled_state_shares": {"O": 0.95, "Si": 0.0, "Hf": 0.04, "Ra": 0.0, "Ta": 0.0}, "lowest_empty_state_shares": {"O": 0.37, "Si": 0.03, "Hf": 0.02, "Ra": 0.0, "Ta": 0.58}, "threshold_shift_V": -1.691, "largest_force_left_eV_per_angstrom": 0.111, "dopants": {"Ra": {"effective_coordination_number": 5.87, "oxygen_bond_angstrom": 2.798, "share_of_its_oxygens_on_Si": 0.06, "share_of_its_oxygens_on_Hf": 0.97}, "Ta": {"effective_coordination_number": 4.83, "oxygen_bond_angstrom": 1.928, "share_of_its_oxygens_on_Si": 0.56, "share_of_its_oxygens_on_Hf": 0.44}}, "Si_O_Si_bridges": 44, "oxygens_on_one_Si": 8, "O_O_bonds": 0}, "structure_from_the_learned_potentials": {"cell_angstrom": [10.5, 10.5, 30.0], "elements": "O Si O O Si O O O O O O O Si Si O O Si Si O O Si O O O O O O Si Si O Si Si O Si Si Si O Si O O O Si Si O O O O O Si Si O O Si Si O O O O O O Si O O O O Si O O O O Si O O O O Hf O O Hf O O O O O O O Hf O O O O O O Hf O O O O Hf O O O Hf Hf O O Hf Hf O O O O O O O O Hf O Hf O Hf Hf O Hf O Hf O Hf O Hf Hf O Hf O O Hf O Hf Hf O O Hf O Hf Ra Ta O O Ra Ta O O O O O O O Ra O Ra O Ra Ra", "tags": "1110101000100111000001001001111110110001010111110001001000010100101100101222221122111122212121221122121111222111111212221222212121112121222112111111111111111111111", "positions_angstrom": [[1.93, 5.456, 9.766], [1.691, 9.61, 13.361], [10.14, 1.747, 11.036], [10.174, 3.996, 5.255], [6.162, 1.306, 11.916], [6.128, 1.006, 5.733], [5.77, 1.514, 10.336], [4.032, 7.667, 8.357], [0.287, 7.834, 7.571], [8.171, 8.088, 7.921], [6.825, 4.628, 17.56], [9.475, 1.37, 5.647], [5.433, 10.312, 6.628], [2.833, 4.148, 9.434], [9.921, 8.688, 9.894], [7.761, 0.913, 11.933], [9.619, 8.668, 8.321], [2.504, 10.096, 6.889], [2.319, 4.42, 5.634], [2.261, 8.677, 6.087], [0.765, 8.012, 6.027], [6.96, 7.12, 10.012], [1.303, 0.606, 6.516], [10.314, 9.224, 5.416], [8.51, 8.327, 11.967], [5.412, 8.695, 6.31], [7.575, 3.194, 5.557], [1.794, 6.547, 10.929], [4.619, 9.27, 12.017], [3.974, 4.142, 10.61], [7.175, 7.463, 11.58], [8.546, 1.774, 10.789], [10.143, 4.104, 9.867], [4.936, 7.294, 7.052], [3.834, 4.756, 12.091], [0.574, 3.102, 10.739], [6.409, 2.52, 7.86], [6.594, 1.3, 8.921], [6.242, 6.45, 7.5], [1.883, 2.86, 9.78], [8.523, 5.543, 8.479], [10.056, 8.254, 11.433], [10.264, 0.127, 6.3], [8.144, 1.19, 9.355], [0.883, 3.52, 12.257], [5.256, 0.163, 12.584], [7.688, 6.053, 12.237], [2.248, 7.947, 10.301], [9.132, 2.937, 5.964], [0.816, 5.0, 5.888], [6.099, 10.469, 8.11], [3.198, 9.144, 12.797], [6.217, 2.586, 6.234], [9.75, 4.507, 8.353], [0.287, 6.768, 11.507], [9.269, 3.171, 7.568], [0.504, 5.069, 7.486], [4.152, 6.164, 6.176], [0.719, 6.55, 5.323], [4.368, 9.354, 10.418], [3.755, 4.588, 6.407], [2.813, 6.042, 12.125], [2.544, 9.824, 8.481], [3.454, 4.271, 7.97], [0.509, 9.188, 12.311], [7.463, 6.754, 8.492], [3.42, 3.782, 13.354], [7.91, 3.299, 10.967], [3.888, 0.28, 6.487], [4.923, 3.544, 5.908], [3.312, 8.71, 9.361], [9.679, 10.195, 7.763], [7.506, 9.582, 16.17], [2.839, 2.512, 22.725], [0.113, 2.504, 22.919], [4.243, 7.753, 23.215], [2.871, 0.755, 24.676], [8.123, 0.756, 24.676], [8.74, 3.873, 18.408], [6.805, 8.485, 20.104], [0.107, 6.0, 22.924], [8.117, 4.254, 24.69], [9.098, 9.571, 18.635], [6.87, 4.623, 14.5], [4.277, 5.795, 18.715], [5.338, 5.093, 12.638], [9.49, 4.25, 23.215], [2.867, 4.252, 24.685], [0.432, 0.749, 24.734], [2.621, 0.536, 17.067], [2.83, 5.998, 22.728], [4.168, 7.806, 20.994], [8.08, 5.998, 22.729], [8.801, 0.248, 16.969], [8.09, 2.514, 22.729], [0.114, 9.498, 22.916], [7.601, 3.454, 20.022], [9.573, 8.025, 20.882], [1.581, 2.503, 24.307], [8.12, 7.751, 24.68], [9.194, 5.804, 18.845], [5.678, 7.758, 24.745], [5.208, 9.545, 20.594], [0.164, 2.226, 13.74], [0.11, 2.872, 18.433], [1.458, 8.914, 18.873], [4.243, 4.254, 23.214], [6.832, 2.506, 24.312], [5.36, 9.503, 22.923], [9.178, 4.33, 16.353], [4.245, 9.361, 18.904], [1.518, 6.47, 19.374], [6.764, 0.541, 20.369], [9.602, 0.671, 21.141], [9.08, 1.543, 14.97], [0.428, 7.752, 24.74], [10.33, 7.508, 19.038], [5.683, 0.754, 24.737], [9.495, 7.749, 23.212], [5.676, 4.254, 24.743], [1.518, 9.255, 16.786], [4.249, 0.756, 23.211], [2.868, 7.751, 24.682], [6.827, 6.004, 24.315], [5.364, 2.507, 22.922], [5.927, 2.438, 20.621], [5.356, 6.006, 22.928], [8.382, 9.746, 20.516], [2.838, 9.502, 22.726], [4.842, 4.199, 17.667], [3.22, 7.556, 18.961], [6.062, 2.659, 12.847], [1.58, 9.499, 24.307], [10.458, 7.766, 16.95], [8.089, 9.502, 22.727], [7.95, 3.092, 15.555], [0.426, 4.25, 24.741], [9.5, 0.751, 23.209], [6.83, 9.503, 24.309], [4.332, 0.865, 21.113], [7.95, 2.036, 17.352], [1.576, 5.998, 24.311], [5.155, 2.578, 18.796], [1.411, 2.191, 17.026], [2.208, 4.241, 20.297], [7.401, 4.235, 12.536], [2.858, 3.481, 17.519], [2.94, 7.789, 16.974], [5.205, 0.309, 16.969], [5.011, 3.984, 14.456], [4.711, 4.064, 21.116], [5.814, 8.123, 12.228], [8.872, 3.587, 13.483], [4.347, 5.12, 15.72], [1.416, 0.697, 13.531], [0.238, 0.386, 16.707], [5.622, 2.704, 15.689], [1.579, 0.284, 20.572], [1.529, 8.821, 14.762], [7.928, 6.971, 16.149], [1.085, 3.024, 15.239], [1.638, 5.882, 15.4], [6.602, 5.978, 20.442]]}, "structure_after_r2SCAN": {"cell_angstrom": [10.5, 10.5, 30.0], "elements": "O Si O O Si O O O O O O O Si Si O O Si Si O O Si O O O O O O Si Si O Si Si O Si Si Si O Si O O O Si Si O O O O O Si Si O O Si Si O O O O O O Si O O O O Si O O O O Si O O O O Hf O O Hf O O O O O O O Hf O O O O O O Hf O O O O Hf O O O Hf Hf O O Hf Hf O O O O O O O O Hf O Hf O Hf Hf O Hf O Hf O Hf O Hf Hf O Hf O O Hf O Hf Hf O O Hf O Hf Ra Ta O O Ra Ta O O O O O O O Ra O Ra O Ra Ra", "tags": "1110101000100111000001001001111110110001010111110001001000010100101100101222221122111122212121221122121111222111111212221222212121112121222112111111111111111111111", "positions_angstrom": [[1.956, 5.434, 9.735], [1.779, 9.51, 13.385], [10.207, 1.631, 10.833], [10.174, 3.996, 5.255], [6.246, 1.265, 11.898], [6.128, 1.006, 5.733], [5.795, 1.504, 10.332], [4.032, 7.667, 8.357], [0.287, 7.834, 7.571], [8.171, 8.088, 7.921], [7.16, 4.334, 17.304], [9.475, 1.37, 5.647], [5.433, 10.312, 6.628], [2.848, 4.12, 9.436], [9.963, 8.695, 9.884], [7.828, 0.819, 11.851], [9.619, 8.668, 8.321], [2.504, 10.096, 6.889], [2.319, 4.42, 5.634], [2.261, 8.677, 6.087], [0.765, 8.012, 6.027], [6.944, 7.123, 9.983], [1.303, 0.606, 6.516], [10.314, 9.224, 5.416], [8.54, 8.3, 11.91], [5.412, 8.695, 6.31], [7.575, 3.194, 5.557], [1.826, 6.511, 10.912], [4.675, 9.234, 11.983], [3.988, 4.094, 10.597], [7.216, 7.42, 11.556], [8.61, 1.692, 10.718], [10.185, 4.076, 9.84], [4.936, 7.294, 7.052], [3.892, 4.731, 12.08], [0.609, 3.006, 10.66], [6.409, 2.52, 7.86], [6.594, 1.3, 8.921], [6.242, 6.45, 7.5], [1.91, 2.812, 9.679], [8.523, 5.543, 8.479], [10.098, 8.215, 11.423], [10.264, 0.127, 6.3], [8.146, 1.143, 9.286], [0.949, 3.363, 12.176], [5.33, 0.119, 12.543], [7.76, 5.996, 12.127], [2.268, 7.927, 10.293], [9.132, 2.937, 5.964], [0.816, 5.0, 5.888], [6.099, 10.469, 8.11], [3.27, 9.086, 12.758], [6.217, 2.586, 6.234], [9.75, 4.507, 8.353], [0.296, 6.718, 11.423], [9.269, 3.171, 7.568], [0.504, 5.069, 7.486], [4.152, 6.164, 6.176], [0.719, 6.55, 5.323], [4.4, 9.352, 10.386], [3.755, 4.588, 6.407], [2.864, 6.011, 12.081], [2.544, 9.824, 8.481], [3.454, 4.271, 7.97], [0.557, 9.069, 12.373], [7.463, 6.754, 8.492], [3.498, 3.771, 13.351], [7.991, 3.21, 10.926], [3.888, 0.28, 6.487], [4.923, 3.544, 5.908], [3.318, 8.71, 9.368], [9.679, 10.195, 7.763], [7.776, 9.485, 16.117], [3.342, 2.324, 22.625], [0.616, 2.316, 22.819], [4.746, 7.566, 23.115], [3.374, 0.567, 24.576], [8.626, 0.568, 24.576], [9.096, 3.653, 18.354], [7.336, 8.322, 19.915], [0.61, 5.813, 22.824], [8.62, 4.067, 24.59], [9.543, 9.678, 18.468], [6.988, 4.578, 14.437], [4.729, 5.652, 18.554], [5.412, 5.053, 12.575], [9.993, 4.063, 23.115], [3.37, 4.065, 24.585], [0.935, 0.561, 24.634], [2.789, 0.375, 17.413], [3.333, 5.81, 22.628], [4.681, 7.621, 20.889], [8.583, 5.81, 22.629], [9.108, 0.204, 16.758], [8.593, 2.326, 22.629], [0.617, 9.311, 22.816], [7.935, 3.271, 19.904], [10.038, 7.859, 20.791], [2.084, 2.315, 24.207], [8.623, 7.564, 24.58], [9.536, 5.587, 18.805], [6.181, 7.57, 24.645], [5.739, 9.34, 20.463], [0.341, 2.151, 13.773], [0.424, 2.675, 18.404], [1.87, 8.646, 18.925], [4.746, 4.067, 23.114], [7.335, 2.319, 24.212], [5.862, 9.315, 22.823], [9.524, 4.258, 16.275], [4.772, 9.137, 18.781], [1.99, 6.141, 19.224], [7.246, 0.379, 20.311], [10.118, 0.505, 21.055], [9.203, 1.534, 14.877], [0.931, 7.564, 24.64], [10.837, 7.185, 19.078], [6.186, 0.567, 24.637], [9.998, 7.562, 23.112], [6.179, 4.067, 24.644], [1.737, 9.097, 16.848], [4.752, 0.569, 23.111], [3.371, 7.564, 24.582], [7.33, 5.816, 24.215], [5.867, 2.32, 22.822], [6.271, 2.222, 20.484], [5.859, 5.818, 22.828], [8.894, 9.637, 20.35], [3.34, 9.314, 22.626], [5.132, 3.981, 17.543], [3.665, 7.392, 18.869], [6.192, 2.607, 12.829], [2.083, 9.311, 24.207], [10.793, 7.581, 17.045], [8.592, 9.314, 22.628], [8.13, 3.158, 15.573], [0.929, 4.062, 24.641], [10.003, 0.563, 23.11], [7.333, 9.316, 24.209], [4.817, 0.653, 21.007], [8.246, 1.942, 17.271], [2.079, 5.811, 24.211], [5.427, 2.371, 18.688], [1.688, 2.006, 17.01], [2.623, 3.95, 20.293], [7.537, 4.183, 12.507], [3.122, 3.363, 17.405], [3.296, 7.768, 16.91], [5.378, 0.136, 16.765], [5.126, 3.945, 14.412], [5.138, 3.86, 21.023], [5.85, 8.079, 12.176], [9.024, 3.588, 13.424], [4.557, 5.091, 15.695], [1.542, 0.607, 13.469], [0.55, 0.273, 16.333], [5.664, 2.642, 15.654], [2.124, 0.145, 20.487], [1.722, 8.736, 14.787], [8.135, 6.888, 16.54], [1.346, 2.885, 15.224], [1.844, 5.617, 15.734], [7.005, 5.817, 20.39]]}, "run_times": ["melt and quench of 2 cells with the learned potential PET-MAD, 64 runs (163 atoms): 2,093 to 5,482 s each on 4 vCPUs (AMD EPYC, Intel Xeon).", "r²SCAN relaxation, 128 runs (163 atoms): 359 to 2,235 s each on 16 vCPUs (AMD EPYC, Intel Xeon).", "HSE06 single point, 4 runs (163 atoms): 521 to 1,198 s each on 16 vCPUs (AMD EPYC, Intel Xeon)."]}